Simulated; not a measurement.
{"formula": "CuHg2AlTe4", "space_group": "Pmn2_1", "property": "Seebeck coefficient against doping and temperature", "of": {"carriers": "electrons"}, "method": {"name": "Boltzmann equation at a constant relaxation time, on HSE06's bands with spin–orbit coupling, as our own script fitted them to its levels and r²SCAN's", "program": "The DFT code and BoltzTraP2 26.3.1", "known_error": "In our tests on 16 doped crystals with gaps under 1 eV in r²SCAN, it missed 66 measured coefficients by 20 μV/K in the median, and nine in ten by under 70. Our checks add no k-points between the lines that a note describes, so a value can occasionally be off by several times what they show, above all where many bands cross near an edge, as in a supercell."}, "notes": ["Each mass is that of one parabolic band with as many electrons and the same conductivity or Seebeck coefficient.", "The values without an axis are for grains of all orientations side by side.", "While one sign of carrier conducts, the coefficient depends on how the relaxation time changes with energy, and not on its length. The second set of values has scattering in proportion to the density of states, which in doped crystals missed measurements by more, nearly always falling short, and sometimes had the wrong sign.", "Doping only moves the Fermi level in the static crystal's bands, which is crude at 10²¹ per cm³. Phonon drag and polarons are left out, and whether the crystal can be so doped or so heated isn't calculated.", "The remaining notes are on the crystal's structure and ground state.", "The ground state's two gaps alone don't show whether spin–orbit coupling has inverted the bands.", "r²SCAN+rVV10 puts Cu's and Ag's filled d levels too high, so such a compound's gap is typically 0.6 to 1.1 eV too narrow, and can close.", "With spin–orbit coupling a gap in r²SCAN+rVV10 is usually too narrow, unless the bands are inverted, so it needn't be nearer the real one than the gap without."], "structure": {"cell": {"a": 8.758, "b": 7.67, "c": 7.291}, "sites": [["Cu", "2a", 0, 0.1577, 0], ["Hg", "4b", 0.2475, 0.3282, 0.4918], ["Al", "2a", 0, 0.8324, 0.4999], ["Te", "2a", 0, 0.1446, 0.6475], ["Te", "2a", 0, 0.8524, 0.1398], ["Te", "4b", 0.244, 0.3191, 0.1053]], "relaxed_in": "r²SCAN+rVV10", "starting_structure": "a calculated one from the Alexandria database"}, "values": {"net_doping_per_cm3": [1e+18, 1e+19, 1e+20, 1e+21], "seebeck_coefficient_microvolt_per_K": {"300 K": [-180, -59, -49, null], "600 K": [-272, -115, -87, null], "900 K": [-342, -177, -124, null]}, "seebeck_coefficient_with_scattering_by_density_of_states_microvolt_per_K": {"300 K": [null, -26, 66, null], "600 K": [-209, -57, 56, null], "900 K": [-263, -91, 34, null]}, "seebeck_coefficient_by_axis_microvolt_per_K": {"a": {"300 K": [null, -59, -53, null], "600 K": [-271, -115, -93, null], "900 K": [-343, -181, -132, null]}, "b": {"300 K": [-179, -58, -64, null], "600 K": [-270, -114, -110, null], "900 K": [-346, -185, -149, null]}, "c": {"300 K": [-181, -61, -32, null], "600 K": [-274, -115, -59, null], "900 K": [-338, -168, -90, null]}}, "conductivity_over_relaxation_time_1e18_per_ohm_m_s": {"300 K": [0.31, 2.5, 13, null], "600 K": [0.28, 2.4, 13, null], "900 K": [0.24, 2.1, 12, null]}, "conductivity_over_relaxation_time_by_axis_1e18_per_ohm_m_s": {"a": {"300 K": [null, 2.2, 12, null], "600 K": [0.25, 2.1, 12, null], "900 K": [0.21, 1.8, 11, null]}, "b": {"300 K": [0.29, 2.3, 13, null], "600 K": [0.25, 2.1, 13, null], "900 K": [0.22, 1.9, 12, null]}, "c": {"300 K": [0.37, 3.0, 14, null], "600 K": [0.33, 2.9, 13, null], "900 K": [0.28, 2.4, 12, null]}}, "undoped_seebeck_coefficient_microvolt_per_K": {"600 K": -507, "900 K": -346}, "undoped_seebeck_coefficient_with_scattering_by_density_of_states_microvolt_per_K": {"600 K": -683, "900 K": -457}, "undoped_seebeck_coefficient_by_axis_microvolt_per_K": {"a": {"600 K": null, "900 K": -297}, "b": {"600 K": -505, "900 K": -343}, "c": {"600 K": -594, "900 K": -388}}, "undoped_conductivity_over_relaxation_time_1e18_per_ohm_m_s": {"600 K": 0.00099, "900 K": 0.025}, "undoped_conductivity_over_relaxation_time_by_axis_1e18_per_ohm_m_s": {"a": {"600 K": null, "900 K": 0.024}, "b": {"600 K": 0.00091, "900 K": 0.023}, "c": {"600 K": 0.0011, "900 K": 0.029}}, "undoped_carriers_of_each_sign_per_cm3": {"600 K": 3000000000000000.0, "900 K": 8.9e+16}, "fermi_level_above_the_conduction_band_bottom_eV": {"300 K": [0.03, 0.18, 0.5, null], "600 K": [-0.02, 0.16, 0.46, null], "900 K": [-0.1, 0.12, 0.42, null]}, "conductivity_mass_in_electron_masses": {"300 K": [0.09, 0.11, 0.22, null], "600 K": [0.1, 0.12, 0.22, null], "900 K": [0.12, 0.14, 0.24, null]}, "seebeck_mass_in_electron_masses": {"300 K": [0.08, 0.093, 0.36, null], "600 K": [0.088, 0.099, 0.33, null], "900 K": [0.1, 0.12, 0.34, null]}, "highest_power_factor_over_relaxation_time_1e10_W_per_m_K2_s": {"300 K": 3.2, "600 K": 12, "900 K": 25}, "doping_at_that_power_factor_per_cm3": {"300 K": 1e+20, "600 K": 1e+20, "900 K": 2e+20}, "seebeck_coefficient_at_that_power_factor_microvolt_per_K": {"300 K": -49, "600 K": -89, "900 K": -119}, "with_a_coefficient_of_at_least_100_microvolt_per_K": {"highest_power_factor_over_relaxation_time_1e10_W_per_m_K2_s": {"300 K": 1.1, "600 K": 3.1}, "doping_at_that_power_factor_per_cm3": {"300 K": 2e+18, "600 K": 9e+18}, "seebeck_coefficient_at_that_power_factor_microvolt_per_K": {"300 K": -129, "600 K": -121}}, "gap_of_these_bands_eV": 0.8}, "ground_state": {"method": "r²SCAN+rVV10", "program": "dft", "energy_above_hull_meV_per_atom": 7, "magnetic_order": "none"}, "notes_on_the_results": {"notes": ["The bands are r²SCAN's, corrected by a fit to HSE06's own levels at 35 k-points. Near the edges the fit misses a point that is left out of it by about 4 meV, on average.", "The bands have a gap of 0.80 eV, against a gap of 0.36 eV in r²SCAN with spin–orbit coupling. HSE06 was made self-consistent on a thin k-mesh, which can widen a narrow gap by about 0.05 eV.", "Within 0.3 eV of their bottom, the conduction bands have minima at Γ (one valley).", "The sums count the calculated bands' states within 1.2 eV of the band edges, with BoltzTraP2's limit on the Fermi function's argument (fd._FD_XMAX) set to 60. For the second set, our script finds the mean squared velocity at each energy in bins of 0.005 meV, on up to eight randomly shifted k-meshes.", "BoltzTraP2 interpolated the bands from 414 k-points that symmetry leaves distinct, and misses further points near the edges by about 1 meV. The crystal's lattice planes lie up to 8.8 Å apart, so each k-point near a band edge was put on a line of 12 across the zone, at right angles to those planes. As a check, the sums were repeated with lines of half as many, and with a Fourier series that is smoother from one line to the next, each time with other random shifts. That changes the given tables of Seebeck coefficients and conductivities by 5% or less, with a coefficient's size taken as at least 86 μV/K and at most 500. Any that it changes by over 5%, or doesn't give, is null, as is an axis's coefficient wherever its conductivity is. So is any mass or power factor that rests on one, or itself changes by over 10%, or whose best doping isn't settled.", "The undoped values hang on the gap, and the coefficient above all on the assumption that electrons and holes have the same relaxation time. At 600 and 900 K they hold only for a perfect crystal, since a real one's defects can outnumber so few carriers. At 300 K so few carriers cross the gap that they aren't given.", "A Seebeck coefficient is also null where the Fermi level would lie over 0.5 eV beyond the gap, which wasn't calculated.", "The highest power factor is sought among the dopings of 10¹⁷ to 10²¹ per cm³ that give the coefficient the carriers' own sign, and leave the Fermi level within 0.5 eV of the gap. At 300, 600 and 900 K it is still rising at one of those limits. At 300 and 600 K its coefficient is under 100 μV/K in size, so the carriers' own conduction of heat would leave a poor thermoelectric."]}, "run_times": {"this_property": ["r²SCAN single point, 2 runs (16 atoms): 10 s (24 k-points) and 51 s (96 k-points) on 4 vCPUs.", "r²SCAN single point with band energies (16 atoms, 48 k-points, bands at 74 k-points): 19 s on 16 vCPUs (Intel Xeon 6975P-C).", "r²SCAN single point with band energies (16 atoms, 48 k-points, bands at 4 k-points): 52 s on 4 vCPUs (Intel Xeon Platinum 8488C).", "r²SCAN+SOC single point with band energies, 9 runs (16 atoms, 36 k-points): from 22 s (bands at 6 k-points) to 1.9 min (bands at 20 k-points) on 16 vCPUs, summing to 8.6 min.", "Gaussian-process model of a hybrid's correction to the bands, 3 runs: 1 to 2 s each on 4 vCPUs (AMD EPYC), summing to 4 s.", "HSE06+SOC single point with band energies, 5 runs (16 atoms, 8 k-points, bands at 6 k-points, light settings): 2.5 to 3.8 min each on 32 vCPUs, summing to 15 min.", "r²SCAN+SOC single point with band energies, 5 runs (16 atoms, 36 k-points): from 3.1 min (bands at 59 k-points) to 4.8 min (bands at 60 k-points) on 16 vCPUs (Intel Xeon), summing to 19 min.", "BoltzTraP2, band interpolation and Boltzmann transport, 3 runs (16 atoms, 16 bands): from 16 s (414 irreducible k-points) to 18 s (314 irreducible k-points) on 4 vCPUs, summing to 51 s.", "BoltzTraP2, band interpolation and search for valleys (16 atoms, 16 bands, 122 irreducible k-points): 5 s on 4 vCPUs (Intel Xeon).", "Together these used 16 vCPU-hours."]}}